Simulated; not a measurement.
{"formula": "Pu2F5", "space_group": "Ibam", "property": "magnetic ground state among collinear orders", "method": {"name": "r²SCAN", "program": "dft", "known_error": "On compounds of Ce, Yb and the actinides in our tests, it told rightly whether a magnet has a net moment or is an antiferromagnet in 29 of 41, and gave moments to 30 of 43 that have no magnetic order."}, "notes": ["The moments are spins alone, and a site's is that within a sphere whose radius is about 0.4 of its atom's shortest bond.", "The values with spin–orbit coupling rest on a further run, with no atom moved and the spins started along c. All the others leave it out. A small change in an actinide's spin doesn't show that the coupling matters little.", "A partly filled 5f shell has several states in r²SCAN, and a calculation can end in one that is up to 0.1 eV per atom above the lowest, with another gap and another ranking of the magnetic orders. In our tests, r²SCAN's volumes for metals with moments on plutonium ran from 6% too small to 10% too large.", "The moments on plutonium are the spins alone, without the orbital moment, which opposes the spin and is usually as large or larger. The real moments on plutonium, and their order, may be quite different, and in many such metals they vanish. With five 5f electrons plutonium's real moment is about 1 μB at most, and with six it is zero, so a larger spin here doesn't mean a larger real moment.", "DFT can miss strong correlation in the 5f bands of plutonium, so the real states at the Fermi level may be quite different.", "Without a U, r²SCAN can turn an insulating oxide or halide with moments into a metal.", "r²SCAN can give a metal moments that are too large, or that the real one lacks, and can choose the wrong order."], "caution": "Some of these results are doubtful; see the notes after them.", "structure": {"cell": {"a": 6.072, "b": 12.023, "c": 5.231}, "sites": [["Pu", "8j", 0.2425, 0.3779, 0], ["F", "4a", 0, 0, 0.25], ["F", "8g", 0, 0.2405, 0.25], ["F", "8j", 0.1522, 0.5794, 0]], "relaxed_in": "r²SCAN", "starting_structure": "a calculated one from the Alexandria database"}, "values": {"magnetic_order": "antiferromagnetic", "kind_of_order_is_decided_in_this_method": true, "net_moment_μB_per_formula_unit": 0.0, "site_moments_μB": {"Pu": [4.88, -4.88]}, "with_spin_orbit": {"sizes_of_spin_moments_μB": {"Pu": 4.73}}, "without_it_on_the_same_k_points": {"sizes_of_spin_moments_μB": {"Pu": 4.88}}, "list_of_orders": [{"order": "the ground state's order (spins opposed in all of the Pu–Pu pairs at 3.94 Å, none at 4.04 Å, all at 4.08 Å and none at 5.25 Å)", "energy_meV_per_magnetic_atom": -4.0}, {"order": "spins opposed in half of the Pu–Pu pairs at 3.94 Å, none at 4.04 Å, all at 4.08 Å and none at 5.25 Å", "energy_meV_per_magnetic_atom": -0.3}, {"order": "parallel spins", "energy_meV_per_magnetic_atom": 0}, {"order": "spins opposed in half of the Pu–Pu pairs at 3.94 Å, half at 4.04 Å, half at 4.08 Å and all at 5.25 Å", "energy_meV_per_magnetic_atom": 1.2}]}, "ground_state": {"method": "r²SCAN", "program": "dft", "energy_above_hull_meV_per_atom": 0}, "notes_on_the_results": {"notes": ["By their coarse meshes of k-points, the list's energies can be several meV off.", "Spins are opposed in all of the Pu–Pu pairs at 3.94 Å and in none at 4.04 Å. The spins form (110) layers 1.3 to 1.5 Å apart, two up and two down. The pairs that F bridges at over 140° are Pu–F–Pu at 5.23 Å (148°), all parallel.", "This is the lowest state found from 12 collinear starts. The list's distances and energies, per Pu, are from rougher runs with fewer k-points, on the structure relaxed from parallel spins. With the two compared states relaxed and with the full k-points, this state lies 4.2 meV per Pu below parallel spins. The list leaves out further states, from +1.6 up."]}}